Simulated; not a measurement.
{"formula": "CaYNi4", "space_group": "F-43m", "property": "magnetic ground state among collinear orders", "method": {"name": "r²SCAN", "program": "dft", "known_error": "On metals of V to Ni other than oxides and halides in our tests, it told rightly whether a magnet has a net moment or is an antiferromagnet in 82 of 96, made strong magnets' net moments 14% too large on average, and gave moments to 13 of 22 that have no magnetic order. Its competing phases and elements may have used any of our builds. Put on one zero, their energies agreed within 0.13 meV per atom in nine of ten, but about one magnetic run in fifty ended in another state."}, "notes": ["The moments are spins alone, and a site's is that within a sphere whose radius is about 0.4 of its atom's shortest bond.", "Moments that are too large can reverse the polarisation's sign, as they do in iron.", "In our tests r²SCAN made most magnetic metals' net moments too large, a few by over half. A weak moment can be several times too large, and even a large one may not be real."], "caution": "Some of these results are doubtful; see the notes after them.", "values": {"magnetic_order": "ferromagnetic", "kind_of_order_is_decided_in_this_method": false, "net_moment_μB_per_formula_unit": 0.32, "magnetisation_T": 0.041, "site_moments_μB": {"Ni": 0.11}, "spin_polarisation_at_fermi_level_percent": -28, "list_of_orders": [{"order": "parallel spins", "energy_meV_per_magnetic_atom": 0}, {"order": "no moments", "energy_meV_per_magnetic_atom": 0.4}]}, "structure": {"cell": {"a": 7.113}, "sites": [["Ca", "4a", 0, 0, 0], ["Y", "4c", 0.25, 0.25, 0.25], ["Ni", "16e", 0.6251, 0.6251, 0.6251]], "relaxed_in": "r²SCAN", "starting_structure": "a calculated one from the Open Quantum Materials Database"}, "ground_state": {"method": "r²SCAN", "program": "dft", "energy_above_hull_meV_per_atom": 29}, "notes_on_the_results": {"notes": ["By their coarse meshes of k-points, the list's energies can be several meV off.", "The polarisation is averaged over about 0.1 eV, and is negative since it favours the minority spin.", "The magnetic order is undecided, since the lowest states are too close to rank with confidence. One of them has no moments, and the values are for another. DFT often gives a metal weak moments that the real one lacks, so this one's may not be real.", "This is the lowest state found from eight collinear starts. The list's distances and energies, per Ni, are from rougher runs with fewer k-points, on the structure relaxed from parallel spins. With the full k-points, and relaxed only where that promised a gain, the best other state lies 0.3 meV per Ni higher."]}}